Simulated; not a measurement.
{"formula": "AgMn3(CO3)4", "space_group": "R32", "property": "electric field gradients and quadrupole couplings", "method": {"name": "r²SCAN+U (U = 1.7 eV on Mn)", "program": "dft", "known_error": "In our tests on 74 crystals, none a known magnet or with a U, 83 quadrupole couplings lay typically 10% from the measured ones, but small ones can be far off, and in four salts with nearly degenerate d orbitals Fe's Mössbauer splittings were mostly 1.6 to 3 times too large."}, "notes": ["The gradients are for atoms at rest. Vzz is the tensor's principal value of largest size. A coupling is the size of eQVzz/h, for the isotope's tabulated quadrupole moment Q (Stone, IAEA, INDC(NDS)-0833, 2021). A site's number counts its element's sites in the structure's order.", "The gradients are those of the magnetic state, whose order, uneven filling of the orbitals or slight distortion can give a site a gradient or an asymmetry that the structure's symmetry forbids. Where it makes a site's atoms differ, the largest is given. An NQR line leaves out the hyperfine field of that order, which would split it.", "The remaining notes are on the crystal's structure and ground state.", "r²SCAN+U can choose the wrong magnetic order, or give one to a crystal that really has none."], "caution": "Some of these results are doubtful; see the notes after them.", "structure": {"cell": {"a": 9.689, "c": 7.974}, "sites": [["Ag", "3a", 0, 0, 0], ["Mn", "9d", 0.5355, 0, 0], ["C", "3b", 0, 0, 0.5], ["C", "9e", 0.4629, 0, 0.5], ["O", "9e", 0.5969, 0, 0.5], ["O", "9e", 0.8676, 0, 0.5], ["O", "18f", 0.0008, 0.2019, 0.8085]], "relaxed_in": "r²SCAN+U (U = 1.7 eV on Mn)", "starting_structure": "a calculated one from the Alexandria database"}, "values": {"sites": {"Ag": {"Vzz_1e21_V_per_m2": -3.41, "asymmetry": 0.0}, "Mn": {"Vzz_1e21_V_per_m2": -1.43, "asymmetry": 0.14, "Vzz_axis": "towards a neighbouring O", "isotope": "55Mn", "quadrupole_coupling_size_MHz": 11.4, "highest_NQR_line_MHz": 3.4}, "C1": {"Vzz_1e21_V_per_m2": 2.89, "asymmetry": 0.0}, "C2": {"Vzz_1e21_V_per_m2": 2.82, "asymmetry": 0.13}, "O1": {"Vzz_1e21_V_per_m2": 11.7, "asymmetry": 0.67, "isotope": "17O", "quadrupole_coupling_size_MHz": 7.25, "highest_NQR_line_MHz": 2.03}, "O2": {"Vzz_1e21_V_per_m2": 12.4, "asymmetry": 0.97, "isotope": "17O", "quadrupole_coupling_size_MHz": 7.66, "highest_NQR_line_MHz": 2.04}, "O3": {"Vzz_1e21_V_per_m2": 11.9, "asymmetry": 0.92, "isotope": "17O", "quadrupole_coupling_size_MHz": 7.38, "highest_NQR_line_MHz": 1.98}}}, "ground_state": {"method": "r²SCAN+U", "program": "dft", "energy_above_hull_meV_per_atom": 14, "magnetic_order": "ferromagnetic"}, "notes_on_the_results": {"notes": ["Among the atoms of Mn, Vzz lies along 3 different directions.", "By Löwdin's projections, Mn's d orbitals hold 5.11 electrons, and dxy + dx²−y² − (dxz + dyz)/2 − dz² is −0.10, with z along the axis of Vzz. These counts move charge from anions to cations, so they compare only between sites with like neighbours, and to about 0.03 electron. A positive imbalance makes Vzz more positive, but uneven p orbitals, which aren't counted, often outweigh it.", "At Ag, C1, C2, O1, O2 and O3, a coarser mesh of k-points may change the gradient by up to a quarter, or by 0.04 × 10²¹ V/m² where it is small.", "Where the asymmetry is near 1, Vzz's sign and axis say little.", "The remaining notes are on the crystal's structure and ground state.", "The electrons with a U may settle in several states, and this is the lowest that a search found in this cell.", "The ground state's Fermi level lies about 0.3 eV below a gap of about 3.3 eV, with 1 hole between them for every 20 atoms. A functional without exact exchange, or a high symmetry, can spread out a carrier that the real crystal traps.", "The crystal comes out as a metal with its U, which suits insulators: a U favours moments, and an order of charges or orbitals that would open a gap can be missed."]}, "run_times": {"this_property": ["r²SCAN+U single point with electric field gradients, 2 runs (20 atoms, spin-polarised): 50 s (448 k-points) and 2.1 min (1,152 k-points) on 16 vCPUs (AMD EPYC).", "r²SCAN+U single point (20 atoms, 8×8×8 k-mesh, spin-polarised): 67 s on 16 vCPUs (AMD EPYC).", "Together these used 65 vCPU-minutes."]}}